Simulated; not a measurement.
{"formula": "La2Ru2B2C", "space_group": "C2/m", "property": "Mössbauer parameters", "of": {"nucleus": "99Ru"}, "method": {"name": "r²SCAN", "program": "dft", "known_error": "In our tests its isomer shifts missed 11 measured ones by 0.06 mm/s on average, of a range of 1.9."}, "notes": ["The parameters are for atoms at rest. Velocities are for the γ ray of 89.4 keV. The coupling is eQVzz, for the excited level's tabulated quadrupole moment Q of +231 mb (Stone, IAEA, INDC(NDS)-0833, 2021).", "The isomer shift is against Ru metal, from the density at the nucleus by a straight line that is fitted to the measured shifts of 11 sites. Four of those are complex ions, which we calculated in salts of our own choice. We haven't compared this nucleus's calculated couplings with measured ones.", "Where the asymmetry is near 1, the signs and Vzz's axis say little."], "values": {"sites": {"Ru": {"isomer_shift_mm_per_s": 0.07, "quadrupole_coupling_mm_per_s": 0.39, "Vzz_1e21_V_per_m2": 5.0, "asymmetry": 0.91, "Vzz_axis": "at 41° to its shortest bond (to C)"}}}, "structure": {"cell": {"a": 11.025, "b": 3.804, "c": 6.933, "beta": 125.55}, "sites": [["La", "4i", 0.4367, 0, 0.6786], ["Ru", "4i", 0.1986, 0, 0.0888], ["B", "4i", 0.2058, 0, 0.7828], ["C", "2a", 0, 0, 0]], "relaxed_in": "r²SCAN", "starting_structure": "a calculated one from the Alexandria database"}, "ground_state": {"method": "r²SCAN", "program": "dft", "energy_above_hull_meV_per_atom": 52, "magnetic_order": "none"}, "notes_on_the_results": {"notes": ["By Löwdin's projections, Ru's d orbitals hold 7.09 electrons, and dxy + dx²−y² − (dxz + dyz)/2 − dz² is 0.00, with z along the axis of Vzz. These counts move charge from anions to cations, so they compare only between sites with like neighbours, and to about 0.03 electron. A positive imbalance makes Vzz more positive, but uneven p orbitals, which aren't counted, often outweigh it."]}, "run_times": {"this_property": ["r²SCAN single point with electric field gradients, 2 runs (7 atoms): 16 s (1,701 k-points) and 24 s (3,456 k-points) on 16 vCPUs (AMD EPYC).", "r²SCAN single point (7 atoms, 756 k-points): 11 s on 16 vCPUs (AMD EPYC).", "Together these used 14 vCPU-minutes."]}}